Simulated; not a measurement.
{"material": "amorphous Si₈₀P₂₀ oxide", "nominal_atomic_percent": {"O": 67.74, "P": 6.45, "Si": 25.81}, "how_its_cells_were_made": "The learned potential PET-MAD-S 1.6 cooled 6 melts of about 98 atoms (starting temperature 4300 to 4500 K) at 96 to 99 K/ps, with its pressure corrected to DFT's, to 45% of their starting temperature, and then to 300 K in a few ps. VASP, in r²SCAN+rVV10 without spin, then relaxed each glass's atoms and volume at 0 K. Springs kept the hot anions from pairing. So fast a quench leaves more disorder than a real glass has, and the composition may really crystallise or unmix.", "cells": 6, "density": {"method": "The volume that VASP's r²SCAN+rVV10 gave after the learned potential's quench.", "known_error": "It was 4% from the measured density (root mean square) in 45 oxide glasses and dense films.", "g_per_cm3": 2.3}, "thermal_conductivity": {"method": "Calculated by the harmonic theory of Allen and Feldman, in r²SCAN+rVV10 without spin, by our plane-wave PAW DFT code. That relaxed each cell's atoms again at its volume, to 0.003 eV/Å, and found its force constants by perturbation theory, at 500 eV and Γ. They were interpolated to 4×4×4 wavevectors, with the long-ranged forces of the Born charges. A mode's diffusivity sums its couplings to the others by the heat flux, and we gave that sum's delta function a Gaussian's standard deviation of 1.5 to 1.6 meV, which is four spacings of the lower half of the modes. The modes have Bose–Einstein statistics, and the structure is frozen at every temperature. Anharmonicity, the long free paths of sound waves, any electrons' heat and a film's interfaces are left out.", "known_error": "It usually reads low, and it failed its check on films. For about 55 bulk oxide glasses at room temperature, it gave a median 0.8 of the measured value, and 0.65 to 1.1 for eight in ten. About a quarter of those were measured as diffusivities, which we multiplied by our own heat capacities. For 19 oxide and nitride films the median was 0.8 too, but that range was 0.5 to 1.6, and it predicted the changes between one laboratory's films no better than assuming none. In–Zn and In–Ga–Zn oxides read 0.45 to 0.75, and no oxide of Hf or Zr could be checked. Other temperatures are nearly unchecked, and the cold values can be much lower still, as Si₃N₄'s was at 100 K.", "numerical_tests": "In tests on three to fourteen oxide cells each, other k-points, a higher cutoff or HSE06 moved the value at 300 K by under 2%. Twice the atoms moved Al₂O₃'s by 2%, and SiO₂'s by −1 ± 8%. VASP's force constants, with our own sum, agreed within 3% in two cells.", "at_300_k_w_per_m_k": 0.863, "its_standard_error_over_the_cells": 0.03, "by_cell_at_300_k_w_per_m_k": {"1": 0.775, "2": 0.916, "3": 0.777, "4": 0.823, "5": 0.961, "6": 0.923}, "thermal_diffusivity_at_300_k_mm2_per_s": 0.513, "by_temperature_w_per_m_k": {"100 K": 0.43, "150 K": 0.596, "200 K": 0.713, "250 K": 0.798, "300 K": 0.863, "400 K": 0.952, "500 K": 1.01, "600 K": 1.05}}, "minimum_thermal_conductivity": {"method": "Cahill and Pohl's formula, for comparison, with the speeds of sound from Voigt's averages of VASP's r²SCAN+rVV10 elastic constants. For those a learned potential proposed how the ions follow a strain.", "known_error": "For about 75 oxides and nitrides, the value at 300 K was a median 1.0 times the measured one, and 0.7 to 1.6 for eight in ten. Such cells' Young's moduli average about a fifth under the measured ones, so the speeds are probably a tenth low.", "longitudinal_and_transverse_speeds_km_per_s": [5.37, 3.31], "at_300_k_w_per_m_k": 0.99, "at_high_temperature_w_per_m_k": 1.1}, "thermodynamics": {"method": "Our harmonic sums over the same r²SCAN+rVV10 modes of our DFT code, at constant volume.", "known_error": "They weren't checked against measurements. They leave out anharmonicity, expansion, the glass transition and the configurational entropy.", "heat_capacity_j_per_g_k": {"100 K": 0.262, "150 K": 0.41, "200 K": 0.535, "250 K": 0.641, "300 K": 0.73, "400 K": 0.869, "500 K": 0.964, "600 K": 1.03}, "vibrational_entropy_at_300_k_j_per_k_and_mole_of_atoms": 14.2, "zero_point_energy_mev_per_atom": 106.0}, "vibrations": {"method": "Our sums over the same harmonic r²SCAN+rVV10 modes and Allen–Feldman diffusivities of our DFT code, with the cells pooled. A participation ratio is 1 where all atoms share a mode's energy equally.", "known_error": "They weren't checked against measurements. In four cells of various glasses, VASP's wavenumbers agreed within about 5 cm⁻¹ (root mean square). So small a cell describes the lowest band poorly, and overstates a localised mode's participation ratio.", "columns": ["per cent of the modes", "their mean diffusivity in mm²/s", "per cent of the conductivity at 300 K", "their mean participation ratio at Γ", "per cent of the infrared intensity at Γ, by the Born charges of every cell"], "by_wavenumber_per_cm": {"0 to 100": [6.4, 0.885, 18.7, 0.48, 0.1], "100 to 200": [11.4, 0.753, 27.1, 0.5, 0.3], "200 to 300": [11.0, 0.605, 19.5, 0.47, 0.8], "300 to 400": [13.0, 0.448, 15.4, 0.48, 3.6], "400 to 500": [12.1, 0.309, 8.6, 0.46, 11.8], "500 to 600": [5.6, 0.266, 2.9, 0.39, 2.8], "600 to 700": [4.8, 0.329, 2.5, 0.37, 2.5], "700 to 800": [6.4, 0.318, 2.5, 0.32, 4.0], "800 to 900": [6.7, 0.169, 1.2, 0.23, 4.8], "900 to 1000": [2.8, 0.057, 0.1, 0.08, 11.9], "1000 to 1100": [7.6, 0.163, 0.7, 0.19, 37.4], "1100 to 1200": [7.4, 0.242, 0.7, 0.22, 14.5], "1200 to 1300": [3.0, 0.217, 0.2, 0.13, 3.2], "1300 to 1400": [1.7, 0.039, 0.0, 0.03, 2.5]}}, "dielectric_response": {"method": "Perturbation theory in r²SCAN+rVV10 by our DFT code, on a shifted 2×2×2 mesh, with the ions' part from the harmonic modes at Γ. One soft mode can dominate that part in a cell, so these are medians over every cell.", "known_error": "These weren't themselves checked against measurements. In 356 oxide cells both constants were a median 2% above those of a method in VASP, whose static constant erred by about 25% against measured oxides. That one was 1.6 to 1.8 times too high for five of nine films with much La or Zr, and only 0.4 to 0.6 of the four highest measured constants, those of Nb₂O₅, SrTa₂O₆, LaLuO₃ and a bismuth borate.", "electronic_dielectric_constant": 2.2, "static_dielectric_constant": 4.04, "mean_born_charges_e": {"O": -1.56, "P": 3.38, "Si": 3.25}}, "run_times": ["r²SCAN+rVV10 relaxation, perturbation theory with a field and Allen–Feldman sums in our DFT code, 6 runs (96 to 103 atoms): 343 to 526 s each on 16 vCPUs (AMD EPYC, Intel Xeon)."]}